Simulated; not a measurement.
{"formula": "CaU2Si2O10(OH)2·5H2O", "space_group": "P2_1", "property": "effective masses", "method": {"name": "r²SCAN without spin–orbit coupling or phonons, as the bare bands' conductivity masses, averaged over each edge's carriers at 300 K", "program": "The DFT code and BoltzTraP2 26.3.1"}, "notes": ["A carrier's mass is the harmonic mean over directions.", "The distance to the next band is the least at one k-point, among the states within 0.1 eV of the edge.", "A density-of-states mass gives the effective density of states at 300 K, and can lie under the conductivity mass where a band isn't parabolic.", "Values are capped at 50 mₑ. A heavier mass is only rough, and the interpolation's noise can make it far too light.", "In reality an actinide's 5f bands are much changed by spin–orbit coupling and by correlation, which are left out, so the figures for any edge that is made of them are only a rough guide.", "Coordinates of k are in the reciprocal axes of the conventional cell.", "The remaining notes are on the crystal's structure and ground state.", "Where empty 5f levels set the gap, that in r²SCAN can be far narrower than a hybrid functional's, and we haven't tested it against measurement.", "With spin–orbit coupling a gap in r²SCAN is usually too narrow, so it needn't be nearer the real one than the gap without."], "caution": "Some of these results are doubtful; see the notes after them.", "values": {"electron_mass_mₑ": 44, "electron_masses_by_direction_mₑ": {"along b": 15, "along a": "over 50", "normal to the ab plane": "over 50"}, "electron_density_of_states_mass_mₑ": 15, "effective_density_of_conduction_states_at_300_K_per_cm3": 1.4e+21, "conduction_bottom_at": "zone-boundary point k = (0, 0, 0.5)", "distance_to_the_next_conduction_band_eV": 0.0, "hole_mass_mₑ": 1.1, "hole_masses_by_direction_mₑ": {"along b": 0.45, "along a": 2.0, "normal to the ab plane": "over 50"}, "hole_density_of_states_mass_mₑ": 1.8, "effective_density_of_valence_states_at_300_K_per_cm3": 6.3e+19, "valence_top_at": "zone-boundary point k = (0.5, 0, 0)", "distance_to_the_next_valence_band_eV": 0.06}, "structure": {"cell": {"a": 6.676, "b": 7.012, "c": 15.834, "beta": 97.88}, "sites": [["Ca", "2a", 0.2319, 0.0074, 0.2322], ["U", "2a", 0.3637, 0.899, 0.9937], ["U", "2a", 0.3655, 0.9654, 0.4952], ["H", "2a", 0.0322, 0.5325, 0.6279], ["H", "2a", 0.03, 0.3357, 0.3404], ["H", "2a", 0.1483, 0.3358, 0.8231], ["H", "2a", 0.0761, 0.3443, 0.1218], ["H", "2a", 0.1843, 0.5903, 0.7095], ["H", "2a", 0.1762, 0.1208, 0.71], ["H", "2a", 0.2148, 0.4376, 0.1973], ["H", "2a", 0.265, 0.606, 0.3062], ["H", "2a", 0.2835, 0.0696, 0.7999], ["H", "2a", 0.4197, 0.7469, 0.7932], ["H", "2a", 0.4332, 0.7665, 0.6959], ["H", "2a", 0.4585, 0.6587, 0.2652], ["Si", "2a", 0.1582, 0.3999, 0.9628], ["Si", "2a", 0.1578, 0.4639, 0.4674], ["O", "2a", 0.0276, 0.8963, 0.9826], ["O", "2a", 0.026, 0.9725, 0.477], ["O", "2a", 0.0407, 0.5818, 0.6869], ["O", "2a", 0.0672, 0.4063, 0.8603], ["O", "2a", 0.0769, 0.4595, 0.3639], ["O", "2a", 0.1516, 0.317, 0.1782], ["O", "2a", 0.264, 0.1734, 0.7583], ["O", "2a", 0.3107, 0.6635, 0.2561], ["O", "2a", 0.3147, 0.2218, 0.9806], ["O", "2a", 0.3124, 0.6436, 0.4819], ["O", "2a", 0.3146, 0.2901, 0.4957], ["O", "2a", 0.3147, 0.5746, 0.9901], ["O", "2a", 0.357, 0.8889, 0.8777], ["O", "2a", 0.357, 0.984, 0.3799], ["O", "2a", 0.375, 0.9161, 0.1091], ["O", "2a", 0.3807, 0.9441, 0.6103], ["O", "2a", 0.4424, 0.6741, 0.7426]], "relaxed_in": "r²SCAN", "starting_structure": "a measured one from the Crystallography Open Database"}, "ground_state": {"method": "r²SCAN", "program": "dft", "energy_above_hull_meV_per_atom": 0, "magnetic_order": "none"}, "notes_on_the_results": {"notes": ["The conduction band comes within 0.02 eV of its bottom at the zone-boundary point k = (0.5, 0, 0) too.", "Electrons, whose edge lies at the zone-boundary point k = (0, 0, 0.5): 15.3 mₑ along b, 380 along a and over 24000 normal to the ab plane, with a harmonic mean of 44.0. Their band comes within 0.02 eV of that edge at the zone-boundary point k = (0.5, 0, 0), where the gap counts as direct. Their density-of-states mass, with all bands and valleys, is 14.9 mₑ. At the edge's own wavevector, the next band lies 0.10 eV higher. Among the states within 0.1 eV of the edge, that vertical distance falls to zero.", "Holes, whose edge lies at the zone-boundary point k = (0.5, 0, 0): 0.45 mₑ along b, 2.01 along a and 4600 normal to the ab plane, with a harmonic mean of 1.10. Their density-of-states mass, with all bands and valleys, is 1.85 mₑ. At the edge's own wavevector, the next band lies 0.11 eV lower. Among the states within 0.1 eV of the edge, that vertical distance falls to about 0.06 eV.", "HSE06 puts the conduction bottom at Γ, so the electrons' masses may differ from these.", "The remaining notes are on the crystal's structure and ground state.", "The ground state's band edges weren't searched for again with spin–orbit coupling, so its gap with that may be too wide."], "on_the_method": {"known_error": "We have no test on bands as narrow as its electrons', whose masses depend strongly on the functional, and whose real carriers often hop as small polarons."}}, "run_times": {"this_property": ["r²SCAN single point with band energies, 6 runs (68 atoms, 18 k-points): from 22 s (bands at 2 k-points) to 6.9 min (bands at 320 k-points) on 16 vCPUs, summing to 18 min.", "BoltzTraP2, band interpolation and Boltzmann transport (68 atoms, 18 bands, 396 irreducible k-points): 5 s on 4 vCPUs (Intel Xeon).", "Together these used 4.8 vCPU-hours."]}}